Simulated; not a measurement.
{"formula": "Pt3AgP", "space_group": "C2/m", "property": "Bader charges", "method": {"name": "r²SCAN, with Bader's analysis of the density", "program": "our DFT code", "known_error": "In our tests on over 100 crystals, our DFT code's and VASP's mean charges of an element differed by 0.01 e in the median, and by about 0.3 e at most, in perchlorates, where our DFT code's match a calculation with all the electrons."}, "notes": ["A Bader charge is not an oxidation state: in a salt it's usually smaller, and in an alloy it also counts how the atoms share the space.", "Our own script averages the atoms' charges, and gives any maximum of the density on a bond between two like atoms of a non-metal or metalloid to those atoms.", "Electrons between the atoms, as in an electride, count as an atom's unless the density has a maximum there.", "The values leave out spin–orbit coupling."], "structure": {"cell": {"a": 11.559, "b": 5.671, "c": 5.338, "beta": 107.69}, "sites": [["Pt", "4i", 0.0292, 0, 0.2706], ["Pt", "8j", 0.1957, 0.241, 0.7103], ["Ag", "4i", 0.4551, 0, 0.7225], ["P", "4i", 0.1647, 0, 0.0416]], "relaxed_in": "r²SCAN", "starting_structure": "a calculated one from the Alexandria database"}, "values": {"mean_charges_e": {"Pt": -0.26, "Ag": 0.28, "P": 0.48}, "mean_basin_volumes_Å3": {"Pt": 18.2, "Ag": 17.6, "P": 11.1}}, "ground_state": {"method": "r²SCAN", "program": "our DFT code", "energy_above_hull_meV_per_atom": 28, "magnetic_order": "none"}, "run_times": {"this_property": ["Our DFT code, r²SCAN single point with Bader charges (10 atoms, 540 k-points): 12 s on 16 vCPUs (AMD EPYC)."]}}